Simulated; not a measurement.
{"formula": "Zn2MnSiO4(OH)2", "space_group": "P2_1/c", "property": "a calculation that gave no result", "of": {"calculation": "Bader's analysis"}, "method": {"name": "Bader's analysis, for the crystal as relaxed in r²SCAN+U (U = 1.7 eV on Mn)", "program": "dft"}, "notes": ["The remaining notes are on the crystal's structure and ground state.", "In our tests on oxides of divalent Mn or Ni, the gap in r²SCAN with a U was mostly too narrow, by up to 1.8 eV.", "r²SCAN+U can choose the wrong magnetic order, or give one to a crystal that really has none."], "structure": {"cell": {"a": 11.755, "b": 5.297, "c": 8.177, "beta": 95.6}, "sites": [["Zn", "4e", 0.0801, 0.0649, 0.271], ["Zn", "4e", 0.2498, 0.0609, 0.6062], ["Mn", "4e", 0.4522, 0.7427, 0.3928], ["H", "4e", 0.3632, 0.2798, 0.9075], ["H", "4e", 0.3662, -0.0204, 0.1449], ["Si", "4e", 0.1704, 0.565, 0.4307], ["O", "4e", 0.0646, 0.0744, 0.8203], ["O", "4e", 0.139, 0.6391, 0.96], ["O", "4e", 0.1932, 0.0801, 0.1075], ["O", "4e", 0.2842, 0.5381, 0.3323], ["O", "4e", 0.3843, 0.0901, 0.4885], ["O", "4e", 0.4432, 0.5873, 0.6504]], "relaxed_in": "r²SCAN+U (U = 1.7 eV on Mn)", "starting_structure": "a measured one from the Crystallography Open Database"}, "ground_state": {"method": "r²SCAN+U", "program": "dft", "energy_above_hull_meV_per_atom": 0, "magnetic_order": "antiferromagnetic"}, "notes_on_the_results": {"notes": ["The DFT code has no result, since this run didn't finish."]}, "run_times": {"this_calculation": ["r²SCAN+U single point with Bader charges, stopped by an error, 2 runs (48 atoms, 80 k-points, spin-polarised): 4.0 to 4.2 min each on 16 vCPUs (AMD EPYC).", "r²SCAN+U single point with Bader charges, stopped by an error (48 atoms, 80 k-points, spin-polarised): 6.0 min on 32 vCPUs (AMD EPYC).", "Together these used 5.4 vCPU-hours."]}}